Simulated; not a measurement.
{"property": "formation energy and charge levels of a defect in a 2D semiconductor or insulator", "host": "monolayer SnS₂ (1T)", "formula": "SnS2", "defect": "an adatom of Co", "symbol": "Co_ad", "series": ["Adatoms on monolayer SnS₂, with what is put in changing", "Monolayers with Co as an adatom, with the host changing"], "method": "Plane-wave PAW DFT in our DFT code, on a free-standing monolayer that repeats only in its plane, with no symmetry and no vibrations. r²SCAN+rVV10 made 94 rough relaxations in a cell of 36 sites at one k-point, from different sites, remade bonds, random moves and net spins, and from the lowest neutral shapes among 120 relaxations in the learned potential PET-MAD and in another. r²SCAN+rVV10 relaxed the lowest few at each charge in the main cell of 108 sites at Γ, and HSE06, which has no dispersion here, relaxed the lowest few of those, and each charge's shape at the next. r²SCAN+rVV10 also tried HSE06's lowest. rev-vdW-DF2 relaxed only r²SCAN+rVV10's lowest, or failing that HSE06's. Each of these three functionals has its own lattice, which is held. Forces were brought under 0.025 eV/Å. The charges from −2 to +2 were tried. The screened hybrid is a single point on HSE06's structure. It is r²SCAN with a share of exact exchange that follows the sheet's calculated screening, from 13% at short range to 100% at long range. Spin–orbit coupling is only in the values that name it, which are single points with any moment along the normal. Each listed charge's lowest state in the main cell was tested by our DFT code's search for lower electronic states. A charged cell is corrected to a lone defect by our own form of the dielectric-slab correction (after Komsa and others, Phys. Rev. X 4, 031044), with r²SCAN+rVV10's static polarisabilities and the far atoms' potentials.", "lab_check_and_known_error": "This kind missed its lab check for levels, sites and ionisation energies, and passed it for the type of doping. The levels were measured by tunnelling in Mo and W dichalcogenides on substrates, while these sheets are free, and are themselves uncertain by 0.1 to 0.35 eV. With spin–orbit shifts added, HSE06's one-electron levels missed 21 measured depths by 0.30 eV on average (14% of the gap, against a mark of 10%), mostly by being shallower, and ordered 87% of clearly different pairs rightly. Its charge transition levels missed 12 by 0.29 eV (15%), the screened hybrid's by 0.27 (14%), and both ordered only 55% rightly. HSE06 had the measured type of doping in 24 of 26 cases, and the site, shape or spin in 10 of 14, some of them measured on thicker crystals, and two hosts' ionisation energies missed by 3% on average. Before doubtful measurements were set aside those were 25 of 29, 10 of 15 and, for three hosts, 6%. No formation energy was checked against a measurement. In r²SCAN+rVV10, and mostly in Mo and W dichalcogenides, a cell about twice as large moved formation energies and levels by 0.02 eV on average (under 1% of the mean energy or gap), though a shallow carrier's can move by 0.2. In that functional VASP repeated 49 formation energies to 0.02 eV on average (0.7% of their mean size), and 99 levels to under 0.01 eV (0.3% of the gap). In 59 cases from across this kind, a search with three times the starts found an HSE06 state that was over 0.1 eV lower (4% of a typical gap) at 10 of 195 charges, by up to 0.85 eV, though at none in a Mo or W dichalcogenide.", "definitions": "A defect counts as named while its guests stay near their sites and no other atom leaves its own by most of a bond. Other defects of the same atoms, such as swaps, weren't searched in full. Charge transition levels are thermodynamic, between the lowest shapes and spins found at each charge, and include the weakly screened energy of charging a sheet in vacuum. Of the band gaps, only the screened hybrid's and G₀W₀'s have that energy too, so a level just beyond another method's edge (a negative depth) can be inside a free sheet's gap. The screened hybrid's depths can be a few tenths of an eV too large, as its gap is mostly wider than G₀W₀'s and lacks spin–orbit coupling. A substrate or a dielectric would narrow the gap, and make donors and acceptors shallower. A carrier spreads over the cell if its mean weight on the outer half of the atoms is over 60% of that on all. A charge that is only such a carrier isn't counted, and a method that doesn't hold a charge has no value for its levels. A defect that is positive at mid-gap acts as a donor, and one that is negative as an acceptor, while a neutral one may still be a deep trap. There two charges are given where a level lies within 0.1 eV, and a neutral defect's spread carrier counts as given up. The screening length is 2π times the in-plane polarisability. One-electron levels are Kohn–Sham eigenvalues above that method's valence band, aligned by the far atoms with no charge correction. They're among the ten bands on either side of the last filled one, less those that spread over the cell. Without spin or spin–orbit coupling each holds two electrons. HSE06's solid reservoirs have r²SCAN+rVV10's cells, which are scaled to its own minimum unless they hold layers, chains or molecules. In a limit that is rich in one of the host's elements, the monolayer sets the other's, and no further compound is considered. A method in which the monolayer is unstable against its elements has no such limits. Heights count from the bent sheet, and nearest atoms are in Å from the defect's middle, with z along the normal. Moments are Hirshfeld's. A small v is a vacancy.", "notes": ["The functionals differ over magnetic metals, and HSE06 suits them least, so formation energies from metallic Co are less sure, though the levels don't rest on that. In HSE06, r²SCAN+rVV10 and rev-vdW-DF2 that metal has 2.0, 1.7 and 1.6 μB, and a cohesion of 3.2, 4.9 and 5.2 eV an atom.", "Co_ad(+2) is counted, in r²SCAN+rVV10 and the runs that start from it, with another shape. There: One Co lies 0.35 Å beyond the sheet's outer plane of atoms, in line with a site of Sn along the normal, with 3 S at 2.13 and 2.18 (×2) Å and 1 Sn at 2.52 Å. Of the host's atoms, these have drawn apart: S–Sn from 2.57 to 3.11 Å, S–Sn from 2.57 to 3.16 Å and S–Sn from 2.57 to 3.17 Å.", "Co_ad(0) is counted, in r²SCAN+rVV10 and the runs that start from it, with a net spin of 1 μB.", "At the charge -1, HSE06 didn't hold a further electron at the defect.", "At the charge -2, HSE06 didn't hold a further electron at the defect.", "In the screened hybrid the charge +2 isn't listed as stable, since it's the lowest only at Fermi levels where the perfect sheet itself traps carriers, or within 0.05 eV of those.", "In HSE06 the charge +2 is stable over less than 0.15 eV, which is within the method's error."], "host_values": {"lattice_constants_Å": {"HSE06": [3.66], "r²SCAN+rVV10": [3.655], "rev-vdW-DF2": [3.683]}, "bonds_in_HSE06_Å": {"Sn–S": [2.56]}, "band_gap_eV": {"HSE06": 2.52, "screened hybrid": 3.58, "r²SCAN+rVV10": 1.95, "rev-vdW-DF2": 1.48, "r²SCAN+rVV10 with spin–orbit coupling": 1.96, "G₀W₀ from r²SCAN, on HSE06's structure": 3.38}, "valence_band_from_the_vacuum_eV": {"HSE06": -7.44, "screened hybrid": -8.03, "r²SCAN+rVV10": -7.11, "rev-vdW-DF2": -6.95, "r²SCAN+rVV10 with spin–orbit coupling": -7.11}, "static_screening_length_in_r²SCAN+rVV10_Å": 46.2, "carriers_trapped_by_the_perfect_sheet": {"about": "In the same cells and methods, the sheet with no defect was searched for a pair of holes or of electrons that traps itself, from joined atoms and broken bonds, and in HSE06 for a single carrier, from a few distortions. A positive depth means that they are lower trapped than in the band, and a negative one that the state is metastable. No barrier to trapping was calculated, and none of this was checked against a measurement.", "states": [{"carriers": "two holes", "structure_in_HSE06": "Of the host's atoms, these have drawn together: S–S from 3.66 to 2.11 Å. Of the host's atoms, these have drawn apart: S–Sn from 2.56 to 3.73 Å and S–Sn from 2.56 to 3.74 Å. The sheet bends by 0.2 Å across the cell.", "transition": "(+2/0)", "above_the_valence_band_eV": {"HSE06": 0.08, "screened hybrid": 0.51, "r²SCAN+rVV10": -0.37}}]}, "formation_energy_eV_per_formula_unit": {"HSE06": -1.36, "r²SCAN+rVV10": -1.38, "rev-vdW-DF2": -1.11}}, "formation_energy_when_neutral_eV": {"caution": "Some of these results are doubtful; see the notes after them.", "from hcp Co": {"HSE06": 0.26, "r²SCAN+rVV10": 0.9, "rev-vdW-DF2": 0.63}, "notes_on_the_results": {"caution": ["At the charge 0 the adatom has sunk in and pushed the atom under it towards the other face, nearly as a split interstitial, so this isn't a plain adatom's value. At the charge 0, r²SCAN+rVV10 has another shape or spin than HSE06, and rev-vdW-DF2 starts from that."]}}, "energy_released_as_the_free_neutral_atom_joins_the_sheet_eV": {"HSE06": 2.98, "r²SCAN+rVV10": 4.0, "rev-vdW-DF2": 4.53}, "charge_with_the_Fermi_level_at_mid_gap": {"HSE06": "+1", "screened hybrid": "+1", "r²SCAN+rVV10": "+1", "rev-vdW-DF2": "+1 or 0"}, "charges_stable_within_the_gap": {"HSE06": [2, 1, 0], "screened hybrid": [1, 0]}, "charge_transition_levels": [{"transition": "(+2/+1)", "caution": "Some of these results are doubtful; see the notes after them.", "from_the_vacuum_eV": {"HSE06": -7.26, "screened hybrid": -7.5, "r²SCAN+rVV10": -7.62, "rev-vdW-DF2": -7.5, "r²SCAN+rVV10 with spin–orbit coupling": -7.61}, "above_the_valence_band_eV": {"HSE06": 0.18, "screened hybrid": 0.53, "r²SCAN+rVV10": -0.5, "rev-vdW-DF2": -0.55, "r²SCAN+rVV10 with spin–orbit coupling": -0.5}, "below_the_conduction_band_eV": {"HSE06": 2.34, "screened hybrid": 3.06, "r²SCAN+rVV10": 2.46, "rev-vdW-DF2": 2.04, "r²SCAN+rVV10 with spin–orbit coupling": 2.46}, "notes_on_the_results": {"caution": ["At the charge +1 the adatom has sunk in and pushed the atom under it towards the other face, nearly as a split interstitial, so this level may join two forms. In HSE06 and the screened hybrid the perfect sheet's own level for trapped holes is deeper than this one or within 0.2 eV of it, so in this step the defect holds them little better, if at all. At the charge +2, r²SCAN+rVV10 has another shape or spin than HSE06, and rev-vdW-DF2 starts from that."]}}, {"transition": "(+1/0)", "caution": "Some of these results are doubtful; see the notes after them.", "from_the_vacuum_eV": {"HSE06": -5.75, "screened hybrid": -5.75, "r²SCAN+rVV10": -5.8, "rev-vdW-DF2": -6.21, "r²SCAN+rVV10 with spin–orbit coupling": -5.8}, "above_the_valence_band_eV": {"HSE06": 1.69, "screened hybrid": 2.27, "r²SCAN+rVV10": 1.31, "rev-vdW-DF2": 0.73, "r²SCAN+rVV10 with spin–orbit coupling": 1.31}, "below_the_conduction_band_eV": {"HSE06": 0.83, "screened hybrid": 1.31, "r²SCAN+rVV10": 0.64, "rev-vdW-DF2": 0.75, "r²SCAN+rVV10 with spin–orbit coupling": 0.65}, "notes_on_the_results": {"caution": ["At the charges +1 and 0 the adatom has sunk in and pushed the atom under it towards the other face, nearly as a split interstitial, so this isn't a plain adatom's value. At the charge 0, r²SCAN+rVV10 has another shape or spin than HSE06, and rev-vdW-DF2 starts from that."]}}], "agreement_of_the_methods": "HSE06, r²SCAN+rVV10 and rev-vdW-DF2 agree on the sign of the formation energy from the elements, and span 0.64 eV, or 71% of the largest. HSE06, screened hybrid, r²SCAN+rVV10 and rev-vdW-DF2 agree on its charge at mid-gap, though a level lies close to there. From the vacuum, the 4 functionals' (+2/+1) levels span 0.36 eV, or 14% of HSE06's gap. From the vacuum, the 4 functionals' (+1/0) levels span 0.46 eV, or 18% of HSE06's gap.", "states": [{"charge": 2, "method": "HSE06", "net_spin_μB": 3, "structure": "One Co lies 1.15 Å beyond the sheet's outer plane of atoms, in line with a site of S on the sheet's far side along the normal, with 3 S at 2.28 Å.", "largest_moments_μB": ["Co 2.63", "S 0.08", "S 0.08", "S 0.08"], "Bader_charges_e": ["Co +1.05"], "one_electron_levels_in_the_gap_eV": {"HSE06": [], "r²SCAN+rVV10 with spin–orbit coupling": ["0.02: filled", "0.65: empty", "1.07: empty", "1.37: empty", "1.52: empty", "1.78: empty"]}, "charge_correction_eV": 2.57, "nearest_atoms": ["Co 0.00 0.00 2.67", "S 1.77 1.02 1.66", "S 0.00 -2.04 1.65", "S -1.76 1.02 1.65", "Sn -1.85 -1.07 0.08", "Sn 1.85 -1.07 0.09", "Sn 0.00 2.14 0.09"], "next_states_found": [{"higher_by_eV": {"HSE06": 0.28}, "net_spin_μB": 3, "structure": "One Co lies 0.98 Å beyond the sheet's outer plane of atoms, in line with a site of Sn along the normal, with 3 S at 2.25 and 2.29 (×2) Å and 1 Sn at 2.95 Å. Of the host's atoms, these have drawn apart: S–Sn from 2.56 to 3.30 Å. The sheet bends by 0.2 Å across the cell."}, {"higher_by_eV": {"HSE06": 0.89}, "net_spin_μB": 1, "structure": "One Co lies 0.54 Å beyond the sheet's outer plane of atoms, in line with a site of Sn along the normal, with 3 S at 2.19 Å and 1 Sn at 2.67 Å. Of the host's atoms, these have drawn apart: S–Sn from 2.56 to 3.26 Å and S–Sn from 2.56 to 3.28 Å. The sheet bends by 0.1 Å across the cell."}]}, {"charge": 1, "method": "HSE06", "net_spin_μB": 2, "structure": "One Co lies 0.44 Å beyond the sheet's outer plane of atoms, in line with a site of Sn along the normal, with 3 S at 2.25 Å and 1 Sn at 2.47 Å. Of the host's atoms, these have drawn apart: S–Sn from 2.56 to 3.08 Å and S–Sn from 2.56 to 3.09 Å (×2).", "largest_moments_μB": ["Co 2.08", "Sn -0.10"], "Bader_charges_e": ["Co +0.68"], "one_electron_levels_in_the_gap_eV": {"HSE06": ["2.26: up, empty, 59% on S, 33% on Sn, 9% on Co"], "r²SCAN+rVV10 with spin–orbit coupling": ["0.15 (×2): filled", "0.32 (×2): filled", "1.75: empty", "1.79 (×2): empty"]}, "charge_correction_eV": 0.65, "nearest_atoms": ["Co 0.00 0.00 1.82", "S 0.00 2.23 1.49", "S 1.93 -1.12 1.49", "S -1.93 -1.12 1.49", "Sn 0.00 0.00 -0.65"], "next_states_found": [{"higher_by_eV": {"HSE06": 1.16}, "net_spin_μB": 4, "structure": "One Co lies 1.11 Å beyond the sheet's outer plane of atoms, in line with a site of S on the sheet's far side along the normal, with 3 S at 2.28 Å."}]}, {"charge": 0, "method": "HSE06", "net_spin_μB": 3, "structure": "One Co lies 0.39 Å beyond the sheet's outer plane of atoms, in line with a site of Sn along the normal, with 3 S at 2.30 Å and 1 Sn at 2.51 Å. Of the host's atoms, these have drawn apart: S–Sn from 2.56 to 3.24 Å (×3).", "largest_moments_μB": ["Co 2.38", "Sn 0.07", "S 0.06", "S 0.06", "S 0.06", "S 0.05", "S 0.05"], "Bader_charges_e": ["Co +0.76"], "one_electron_levels_in_the_gap_eV": {"HSE06": ["1.68: up, filled, 59% on S, 31% on Sn, 10% on Co", "0.35: down, filled, 46% on S, 37% on Co, 16% on Sn"], "r²SCAN+rVV10 with spin–orbit coupling": ["0.15: filled", "0.34: filled", "0.38: filled", "0.60: filled", "0.85 (×2): filled", "0.92: filled", "1.29: filled"]}, "nearest_atoms": ["Co 0.00 0.00 1.76", "S 1.99 -1.15 1.53", "S 0.00 2.29 1.54", "S -1.99 -1.15 1.54", "Sn 0.00 0.00 -0.75"], "next_states_found": [{"higher_by_eV": {"HSE06": 0.29}, "net_spin_μB": 1, "structure": "One Co lies 0.22 Å beyond the sheet's outer plane of atoms, in line with a site of Sn along the normal, with 3 S at 2.24 Å and 1 Sn at 2.40 Å. Of the host's atoms, these have drawn apart: S–Sn from 2.56 to 3.15 Å, S–Sn from 2.56 to 3.27 Å and S–Sn from 2.56 to 3.28 Å."}]}], "lowest_neutral_shapes_of_the_search": [{"method": "r²SCAN+rVV10, roughly, in the small cell", "above_the_lowest_eV": 0.0, "net_spin_μB": 1, "structure": "One Co lies 0.16 Å beyond the sheet's outer plane of atoms, in line with a site of Sn along the normal, with 3 S at 2.18 Å and 1 Sn at 2.37 Å. Of the host's atoms, these have drawn apart: S–Sn from 2.57 to 3.15 Å and S–Sn from 2.57 to 3.25 Å (×2)."}, {"method": "r²SCAN+rVV10, roughly, in the small cell", "above_the_lowest_eV": 1.0, "net_spin_μB": 1, "structure": "One Co lies 1.37 Å from the sheet's middle plane, with 3 S at 2.06 and 2.37 (×2) Å and 3 Sn at 2.48 (×2) and 3.08 Å. Of the host's atoms, these have drawn apart: S–Sn from 2.57 to 3.18 Å and S–Sn from 2.57 to 3.20 Å."}, {"method": "r²SCAN+rVV10, roughly, in the small cell", "above_the_lowest_eV": 1.32, "net_spin_μB": 3, "structure": "One Co lies 1.17 Å beyond the sheet's outer plane of atoms, in line with a site of S on the sheet's far side along the normal, with 3 S at 2.24 and 2.27 (×2) Å."}], "run_times": ["r²SCAN+rVV10 single point in our DFT code (36 atoms): 12 s on 4 vCPUs (AMD EPYC).", "r²SCAN+rVV10 rough relaxations of the search, up to eight in turn, in our DFT code, 18 runs (37 atoms): 54 to 1,920 s each on 4 vCPUs (AMD EPYC 9755).", "relaxations with a learned potential, and not DFT (37 atoms): 3 s on one shared H100.", "relaxations with the learned potential PET-MAD, and not DFT (37 atoms): 112 s on 16 vCPUs (AMD EPYC).", "r²SCAN+rVV10 single point in our DFT code, 5 runs (108 to 109 atoms): 35 to 196 s each on 16 vCPUs (AMD EPYC, AMD EPYC 9755, Intel Xeon 6975P-C).", "r²SCAN+rVV10 relaxation in our DFT code, 15 runs (109 atoms): 190 to 825 s each on 16 vCPUs (AMD EPYC 9755, Intel Xeon 6975P-C, Intel Xeon Platinum 8488C).", "HSE06 single point in our DFT code (108 atoms): 14 s on one H100.", "HSE06 relaxation in our DFT code, 16 runs (109 atoms): 14 to 51 s each on one H100.", "HSE06 search for a lower electronic state in our DFT code, 3 runs (109 atoms): 38 to 55 s each on one H100.", "r²SCAN+rVV10 search for a lower electronic state in our DFT code, 3 runs (109 atoms): 523 to 900 s each on 16 vCPUs (AMD EPYC 9755, Intel Xeon 6975P-C).", "screened hybrid single point in our DFT code (108 atoms): 28 s on one H200.", "screened hybrid single point with a search for a lower electronic state in our DFT code, 3 runs (109 atoms): 127 to 150 s each on one H100.", "rev-vdW-DF2 single point in our DFT code (108 atoms): 23 s on 16 vCPUs (AMD EPYC).", "rev-vdW-DF2 relaxation with a search for a lower electronic state in our DFT code, 3 runs (109 atoms): 252 to 482 s each on 16 vCPUs (AMD EPYC 9755, Intel Xeon 6975P-C).", "r²SCAN+rVV10 spin–orbit single point in our DFT code (108 atoms): 14 s on one H200.", "r²SCAN+rVV10 spin–orbit single point with a search for a lower electronic state in our DFT code, 3 runs (109 atoms): 40 to 85 s each on one H100."]}